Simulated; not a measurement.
{"formula": "LiV3O8", "space_group": "P2_1/m", "property": "the electronic and static permittivities, Born charges and optical vibrations at Γ", "method": {"name": "the dielectric response, starting from the crystal as relaxed in B3LYP", "program": "our DFT code", "run_in": "B3LYP", "as_run": ["Our DFT code calculated the response to a field and the vibrations at Γ by perturbation theory in B3LYP, for the relaxed crystal. The force constants come from a coarser k-mesh than usual, and are corrected by the change that r²SCAN shows between the two."], "by_quantity": ["birefringence: B3LYP, of the electrons alone, at long wavelengths; in size", "refractive index: B3LYP, of the electrons alone, at long wavelengths"], "in_general": "Perturbation theory gives the electronic permittivity and, except in most magnets, the Born charges. Where it can't take the ground state's functional, another stands in. Harmonic vibrations give the ions' part. Against measurements, r²SCAN's electronic permittivity was typically 5% off (HSE06's 2%), at worst 31% high or 66% low, and the top frequency 3%. Across 120 crystals, r²SCAN's static permittivity was typically 4% off below 20, and 21% above. Our DFT code gives the electrons' response and force constants. A repeat uses VASP. Our own scripts take slopes where runs give only forces or Berry phases, impose symmetry and sum rules, find the modes, and apply Gonze and Lee's formulas."}, "notes": ["Our DFT code calculated the response to a field and the vibrations at Γ by perturbation theory in B3LYP, for the relaxed crystal. The force constants come from a coarser k-mesh than usual, and are corrected by the change that r²SCAN shows between the two."], "caution": "Some of these results are doubtful; see the notes after them.", "values": {"electronic_permittivity": 4.54, "static_permittivity": null, "refractive_index": 2.13, "birefringence": 0.485, "lowest_optical_vibration_at_Γ_in_cm⁻¹": -104, "highest_vibration_at_Γ_without_the_longitudinal_shift_in_cm⁻¹": 1088, "highest_vibration_at_Γ_with_the_longitudinal_shift_in_cm⁻¹": 1090}, "structure": {"cell": {"a": 6.867, "b": 3.56, "c": 11.893, "beta": 104.95}, "sites": [["Li", "2e", 0.1748, 0.25, 0.1803], ["V", "2e", 0.6936, 0.25, 0.0362], ["V", "2e", 0.7291, 0.25, 0.3106], ["V", "2e", 0.8752, 0.25, 0.584], ["O", "2e", 0.0502, 0.25, 0.4252], ["O", "2e", 0.1832, 0.25, 0.6754], ["O", "2e", 0.3949, 0.25, 0.9627], ["O", "2e", 0.506, 0.25, 0.2306], ["O", "2e", 0.6807, 0.25, 0.4551], ["O", "2e", 0.7736, 0.25, 0.69], ["O", "2e", 0.8174, 0.25, 0.9385], ["O", "2e", 0.8614, 0.25, 0.1702]], "relaxed_in": "B3LYP", "starting_structure": "a calculated one from the Materials Project"}, "notes_on_the_results": {"notes": ["Electronic permittivity ε∞, with the ions held: 5.38 along b, and from 3.37 to 4.87 in the plane of a and c, with a mean of 4.54. Well below the gap and above the vibrations, the mean gives a refractive index of 2.130, and the birefringence is 0.485.", "Born charges in e, as means over directions, with their range over an element's sites: Li +1.49, V +4.70 to +5.54, O −2.80 to −1.37.", "The static permittivity is too unsure to count as a result. A vibration at Γ is imaginary, at 104i cm⁻¹, so in B3LYP the crystal would distort, unless zero-point motion or heat holds it. The ions' response holds only at a minimum. Moving the atoms along the vibration at 104i cm⁻¹ would lower the space group to P-1. From the electrons and the real vibrations alone, the static permittivity would be 62.8 along b, and from 8.30 to 40.0 in the plane of a and c, with a mean of 37.0.", "Optical vibrations at Γ, without the longitudinal shift, run from 104i to 1088 cm⁻¹, and number 69. Other imaginary ones lie at 103i cm⁻¹. The lowest one's kinetic energy is 95% Li, and the highest one's 73% O and 26% V. With the field that a long polar wave brings, the highest frequency in any direction is 1090 cm⁻¹."], "on_the_method": {"caveats": ["The static permittivity is too unsure to count as a result. A vibration at Γ is imaginary, at 104i cm⁻¹, so in B3LYP the crystal would distort, unless zero-point motion or heat holds it.", "Other imaginary ones lie at 103i cm⁻¹."]}}, "run_times": {"this_calculation": ["Our DFT code, B3LYP DFPT Γ-point phonons with their ground state (24 atoms, 18 k-points): 75 min on 16 vCPUs (Intel Xeon).", "Our DFT code, r²SCAN DFPT Γ-point phonons with their ground state, 2 runs (24 atoms): 50 s (18 k-points) and 71 s (60 k-points) on 16 vCPUs (Intel Xeon).", "Our DFT code, B3LYP single point (24 atoms, 18 k-points): 43 s on 16 vCPUs (Intel Xeon).", "Our DFT code, B3LYP DFPT permittivity and Born charges with their ground state (24 atoms, 18 k-points): 9.4 min on 16 vCPUs (Intel Xeon).", "Together these used 23 vCPU-hours."]}}